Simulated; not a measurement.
{"formula": "Cs3Mg2PaS6", "space_group": "C2/m", "property": "spin–orbit splittings at the band edges", "method": {"name": "r²SCAN with spin–orbit coupling", "program": "dft", "known_error": "In our tests on 11 semiconductors with no atom heavier than tellurium, r²SCAN's split-off energies were typically 5% under the measured ones (in Carrier and Wei, arXiv:cond-mat/0403409), while its gaps are usually too narrow, and its spin splittings have had only one test against measurement (Sakano et al., arXiv:1205.3005)."}, "notes": ["The bands, and so the gap, were made self-consistent with spin–orbit coupling, with no atom moved.", "The crystal has an inversion, which with time reversal keeps every level twofold, so no band's spins are split.", "Coordinates of k are in the reciprocal axes of the conventional cell.", "The remaining notes are on the crystal's structure and ground state.", "Few compounds of Pa have been made, so a missing competing phase is likelier than usual.", "The gap in r²SCAN+rVV10 is typically 20 to 30% too narrow, by our tests.", "With spin–orbit coupling a gap in r²SCAN+rVV10 is usually too narrow, so it needn't be nearer the real one than the gap without."], "values": {"r²SCAN_gap_without_the_coupling_eV": 2.34, "r²SCAN_gap_with_the_coupling_eV": 2.2, "valence_top_at": "near k = (0.65, 0.02, −0.1)", "conduction_bottom_at": "near k = (0.65, 0.02, −0.1)", "valence_spin_splitting_meV": 0, "valence_spin_splitting_coefficient_α_eV_Å": 0, "conduction_spin_splitting_meV": 0, "conduction_spin_splitting_coefficient_α_eV_Å": 0}, "structure": {"cell": {"a": 6.796, "b": 11.783, "c": 8.307, "beta": 105.76}, "sites": [["Cs", "2a", 0, 0, 0], ["Cs", "4g", 0, 0.33, 0], ["Mg", "4h", 0, 0.1665, 0.5], ["Pa", "2d", 0, 0.5, 0.5], ["S", "4i", 0.2283, 0, 0.6788], ["S", "8j", 0.2251, 0.3343, 0.677]], "relaxed_in": "r²SCAN+rVV10", "starting_structure": "a calculated one from the Alexandria database"}, "ground_state": {"method": "r²SCAN+rVV10", "program": "dft", "energy_above_hull_meV_per_atom": 19, "magnetic_order": "none"}, "notes_on_the_results": {"notes": ["Without the coupling, neither edge is a threefold level that lies clear of the other bands, so no split-off energy is given."]}, "run_times": {"this_property": ["r²SCAN single point, 2 runs (12 atoms): 15 s (30 k-points) and 28 s (120 k-points) on 4 vCPUs (Intel Xeon).", "r²SCAN single point with band energies, 2 runs (12 atoms, 30 k-points): 4 s (bands at 51 k-points) and 10 s (bands at 78 k-points) on 16 vCPUs.", "r²SCAN single point with band energies (12 atoms, 30 k-points, bands at 38 k-points): 24 s on 4 vCPUs (Intel Xeon).", "r²SCAN+SOC single point with band energies (12 atoms, 30 k-points, with a search for the band edges over many further k-points): 17 s on 16 vCPUs (Intel Xeon).", "Together these used 13 vCPU-minutes."]}}